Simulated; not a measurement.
{"formula": "Ni2PtAl", "space_group": "I-4m2", "property": "magnetic ground state among collinear orders", "method": {"name": "r²SCAN", "program": "dft", "known_error": "On metals of V to Ni other than oxides and halides in our tests, it told rightly whether a magnet has a net moment or is an antiferromagnet in 82 of 96, made strong magnets' net moments 14% too large on average, and gave moments to 13 of 22 that have no magnetic order. Its competing phases and elements may have used any of our builds. Put on one zero, their energies agreed within 0.13 meV per atom in nine of ten, but about one magnetic run in fifty ended in another state."}, "notes": ["The moments are spins alone, and a site's is that within a sphere whose radius is about 0.4 of its atom's shortest bond.", "A label such as Ni1 counts that element's sites, in the structure's order.", "The values with spin–orbit coupling rest on a further run, with no atom moved and the spins started along c. All the others leave it out.", "Moments that are too large can reverse the polarisation's sign, as they do in iron.", "In our tests r²SCAN made most magnetic metals' net moments too large, a few by over half. A weak moment can be several times too large, and even a large one may not be real."], "caution": "Some of these results are doubtful; see the notes after them.", "values": {"magnetic_order": "ferromagnetic", "kind_of_order_is_decided_in_this_method": true, "net_moment_μB_per_formula_unit": 0.96, "magnetisation_T": 0.23, "site_moments_μB": {"Ni1": 0.37, "Ni2": 0.6, "Pt": 0.11}, "spin_polarisation_at_fermi_level_percent": -76, "with_spin_orbit": {"sizes_of_spin_moments_μB": {"Ni": {"from": 0.36, "to": 0.59}}, "net_spin_moment_μB_per_formula_unit": 0.95}, "without_it_on_the_same_k_points": {"sizes_of_spin_moments_μB": {"Ni": {"from": 0.37, "to": 0.61}}, "net_spin_moment_μB_per_formula_unit": 0.98}, "list_of_orders": [{"order": "parallel spins", "energy_meV_per_magnetic_atom": 0}, {"order": "spins opposed in 1/4 of the Ni1–Ni2 pairs at 2.58 Å, half of the Ni2–Ni2 pairs at 3.75 Å and 3/4 of the Ni1–Ni2 pairs at 5.63 Å", "energy_meV_per_magnetic_atom": 6.4}, {"order": "spins opposed in 1/4 of the Ni1–Ni2 pairs at 2.58 Å, half of the Ni2–Ni2 pairs at 3.75 Å and 1/4 of the Ni1–Ni2 pairs at 5.63 Å (0.2 to 0.6 μB on Ni)", "energy_meV_per_magnetic_atom": 9.3}]}, "structure": {"cell": {"a": 3.744, "c": 7.078}, "sites": [["Ni", "2a", 0, 0, 0], ["Ni", "2c", 0, 0.5, 0.25], ["Pt", "2b", 0, 0, 0.5], ["Al", "2d", 0, 0.5, 0.75]], "relaxed_in": "r²SCAN", "starting_structure": "a calculated one from the Alexandria database"}, "ground_state": {"method": "r²SCAN", "program": "dft", "energy_above_hull_meV_per_atom": 47}, "notes_on_the_results": {"notes": ["By their coarse meshes of k-points, the list's energies can be several meV off.", "The polarisation is averaged over about 0.1 eV, and is negative since it favours the minority spin.", "The crystal lies 47 meV per atom above another structure of this formula, one built by analogy with a form of Ni₂PtGa, in space group P4/mmm.", "This is the lowest state found from 11 collinear starts. The list's distances and energies, per Ni, are from rougher runs with fewer k-points, on the structure relaxed from parallel spins. With the two compared states relaxed and with the full k-points, the best other state lies 6.1 meV per Ni higher. The list leaves out further states, from +9.7 up."]}}